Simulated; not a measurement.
{"formula": "Ca2CoNpO6", "space_group": "P2_1/c", "property": "relaxed structure and formation energy", "method": {"name": "r²SCAN+U (U = 2.3 eV on Co and 1 eV on Np)", "program": "dft", "known_error": "On 18 oxides and halides of Np and Pu in our tests, each left out of the fit of its elements' energies, it missed measured formation enthalpies by 0.04 eV per atom on average, but, partly against estimated enthalpies, it put some halides 0.05 to 0.27 too low."}, "notes": ["A learned potential took the relaxation's first steps, and DFT finished it. No distortion of lower symmetry was looked for, except any that an order of spins or orbitals brings, so the crystal may be unstable against one.", "The values with spin–orbit coupling rest on a further run, with no atom moved and the spins started along c. All the others leave it out.", "The hull is built from a list of measured and predicted phases of these elements, in the same method. Most of those were relaxed by a learned potential and then loosely by DFT, which in a few left the potential's cell as it was.", "The energies of the metals with a U, and of O₂, F₂ and Cl₂, each have a shift that is fitted to measured formation enthalpies.", "A label such as O1 counts that element's sites, in the structure's order.", "The formation energy is relative to fcc Ca, Co's fitted energy, Np's fitted energy and O₂'s fitted energy.", "Our list of phases has no other structure of this formula, so none was compared.", "The moments on neptunium are the spins alone, without the orbital moment, which opposes the spin and is usually as large or larger. The real moments on neptunium, and their order, may be quite different, or they may vanish.", "Neptunium has no stable isotope, so this crystal is radioactive.", "The formation energy isn't corrected for spin–orbit coupling.", "In our tests on oxides, the gap in r²SCAN with a U missed measured ones by 0.5 eV on average, and was about as often too wide as too narrow.", "With spin–orbit coupling a gap in r²SCAN+U is usually too narrow, so it needn't be nearer the real one than the gap without.", "r²SCAN+U can choose the wrong magnetic order, or give one to a crystal that really has none."], "caution": "Some of these results are doubtful; see the notes after them.", "values": {"formation_energy_eV_per_atom": -2.859, "energy_above_hull_meV_per_atom": 27, "band_gap_eV": 2.29, "gap_is_direct": false, "least_direct_gap_eV": 2.33, "density_g_per_cm3": 6.19, "volume_Å3_per_atom": 12.66, "magnetic_order": "ferromagnetic", "kind_of_order_is_decided_in_this_method": true, "net_moment_μB_per_formula_unit": 4.0, "band_gap_with_spin_orbit_eV": 2.1, "dimensions_of_bonding": 3, "is_polar": false, "nearest_neighbours_Å": {"Np–O": 2.06, "Co–O": 2.09, "Ca–O": 2.34}, "neighbours": {"Ca": "8 O at 2.34 to 2.92 Å [1 more O at 3.33 Å]", "Co": "6 O (2 at 2.09, 2 at 2.11 and 2 at 2.12 Å) [CoO₆ octahedron, angles 86 to 94°]", "Np": "6 O (4 at 2.06 and 2 at 2.07 Å) [NpO₆ octahedron]", "O1": "1 Np at 2.06 Å, 1 Co at 2.09 Å and 3 Ca (1 at 2.37, 1 at 2.62 and 1 at 2.77 Å)", "O2": "1 Np at 2.07 Å, 1 Co at 2.11 Å and 3 Ca (1 at 2.36, 1 at 2.57 and 1 at 2.92 Å)", "O3": "1 Np at 2.06 Å, 1 Co at 2.12 Å and 2 Ca at 2.34 and 2.41 Å"}, "shortest_distances_of_other_pairs_Å": {"Ca–Co": 3.21, "Ca–Np": 3.25, "Ca–Ca": 3.85, "Co–Np": 3.98}, "lowest_mixture_of_other_formulas": [{"formula": "Ca3NpO6", "space_group": "R-3", "share_of_atoms": 0.667, "formation_energy_eV_per_atom": -3.321, "structure_is_by_analogy": true}, {"formula": "Co3O4", "space_group": "Fd-3m", "share_of_atoms": 0.233, "formation_energy_eV_per_atom": -1.309, "structure_is_from": "the Materials Project"}, {"formula": "NpO2", "space_group": "Fm-3m", "share_of_atoms": 0.1, "formation_energy_eV_per_atom": -3.662, "structure_is_from": "the Materials Project"}], "energy_above_that_mixture_meV_per_atom": 27}, "structure": {"cell": {"a": 5.551, "b": 5.738, "c": 9.617, "beta": 124.24}, "sites": [["Ca", "4e", 0.2279, 0.0569, 0.7461], ["Co", "2a", 0, 0, 0], ["Np", "2d", 0.5, 0, 0.5], ["O", "4e", 0.1489, 0.199, 0.448], ["O", "4e", 0.2418, 0.7061, 0.4389], ["O", "4e", 0.3618, 0.042, 0.2528]], "relaxed_in": "r²SCAN+U (U = 2.3 eV on Co and 1 eV on Np)", "before_relaxation": {"source": "a calculated one from the Alexandria database", "space_group": "P2_1/c", "cell": {"a": 5.594, "b": 5.775, "c": 9.708, "beta": 124.21}, "sites": [["Ca", "4e", 0.2279, 0.0556, 0.7459], ["Co", "2a", 0, 0, 0], ["Np", "2d", 0.5, 0, 0.5], ["O", "4e", 0.1501, 0.1999, 0.4481], ["O", "4e", 0.2415, 0.7073, 0.439], ["O", "4e", 0.3622, 0.0412, 0.2537]]}}, "notes_on_the_results": {"notes": ["Through its 8 O, Ca shares faces with 1 Co and 1 Np, edges with 4 Ca, 2 Co and 2 Np, and corners with 6 Ca, 1 Co and 1 Np. Through its 6 O, Co shares faces with 2 Ca, edges with 4 Ca, and corners with 2 Ca and 6 Np. Through its 6 O, Np shares faces with 2 Ca, edges with 4 Ca, and corners with 2 Ca and 6 Co.", "Occupations of the d and f shells' natural orbitals, out of 1 for each spin, with U = 2.3 eV on Co and 1 eV on Np: Co, majority 1.00 × 2, 0.99, 0.98 × 2 and minority 0.99 × 2, 0.13, 0.12, 0.04; Np, majority 1.00, 0.40, 0.39, 0.38, 0.14 × 2, 0.13 and minority 0.26, 0.25, 0.24, 0.13, 0.12 × 2, 0.00. These 5f orbitals are found without spin–orbit coupling, which would mix them, so the real states are combinations of them.", "The electrons with a U may settle in several states, and this is the lowest that a search found in this cell.", "The band gap runs from the top of the valence bands at the zone-boundary point k = (0.5, 0.5, −0.5) in the minority spin to the bottom of the conduction bands at the zone-boundary point k = (0, 0.5, 0.5) in the other. The least direct gap within one spin lies at the zone-boundary point k = (0, 0.5, 0.5). Here k is in the reciprocal axes of the conventional cell."]}, "run_times": {"relaxation_and_ground_state": ["The learned potential PET-OMat, first guess at the structure, which DFT may not use (20 atoms): 11 s on 4 vCPUs (AMD EPYC).", "r²SCAN+U single point, 10 runs (20 atoms): from 44 s (24 k-points, spin-polarised, light settings) to 5.1 min (36 k-points, spin-polarised) on 4 vCPUs (Intel Xeon), summing to 19 min.", "r²SCAN+U single point, 21 runs: from 17 s (20 atoms, 36 k-points, spin-polarised, light settings) to 2.6 min (40 atoms, 84 k-points, spin-polarised) on 16 vCPUs, summing to 19 min.", "r²SCAN+U search for the lowest filling of the orbitals, 2 runs (20 atoms, 12 k-points, spin-polarised, light settings): 78 s to 7.9 min each on 4 vCPUs (Intel Xeon).", "r²SCAN+U relaxation, 3 runs: from 51 s (20 atoms, 36 k-points, 10 steps) to 5.9 min (40 atoms, 16 k-points, spin-polarised, 6 steps) on 16 vCPUs (Intel Xeon), summing to 8.1 min.", "r²SCAN+U single point with band energies, 4 runs (20 atoms, spin-polarised): from 22 s (24 k-points, bands at 16 k-points) to 2.0 min (150 k-points, bands at 56 k-points) on 16 vCPUs, summing to 4.5 min.", "r²SCAN+U+SOC single point with band energies, 2 runs (20 atoms, 24 k-points): 2.2 min (bands at 16 k-points) and 17 min (with a search for the band edges over many further k-points) on 16 vCPUs (Intel Xeon).", "Together these used 15 vCPU-hours."]}}